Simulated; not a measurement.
{"formula": "NbRu2Ir", "space_group": "P4/mmm", "property": "band gap", "method": {"name": "HSE06, without phonons or spin–orbit coupling", "program": "dft", "known_error": "In our tests HSE06 closed several narrow gaps, of up to 0.3 eV, and an optical one of 0.75 eV. A zero can also be false where the real crystal has a lower symmetry."}, "values": {"band_gap_eV": 0.0, "band_gap_with_spin_orbit_eV": null}, "structure": {"cell": {"a": 3.881, "c": 3.878}, "sites": [["Nb", "1a", 0, 0, 0], ["Ru", "2e", 0, 0.5, 0.5], ["Ir", "1c", 0.5, 0.5, 0]], "relaxed_in": "r²SCAN", "starting_structure": "a calculated one from the Open Quantum Materials Database"}, "ground_state": {"method": "r²SCAN", "program": "dft", "energy_above_hull_meV_per_atom": 7, "band_gap_eV": 0.0, "band_gap_with_spin_orbit_eV": 0.0, "magnetic_order": "none"}, "notes_on_the_results": {"notes": ["HSE06 with spin–orbit coupling wasn't run, since so plain a metal would have no gap with it either."]}, "run_times": {"this_property": ["HSE06 single point with band energies (4 atoms, 250 k-points, bands at 9 k-points): 72 s on 16 vCPUs (AMD EPYC)."]}}